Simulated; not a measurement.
{"formula": "Sr2NiZn3Ga4", "space_group": "P-4m2", "property": "optical response and colour of a metal", "method": {"name": "r²SCAN", "program": "dft", "known_error": "In our tests on 21 metals, its reflectance near 633 nm missed the measured one by 4 percentage points in the median, but by 19 to 28 in copper, TiN and AuAl₂, and in an earlier test by 38 in VN."}, "notes": ["The spectrum is that of independent particles, without local fields or spin–orbit coupling. The free electrons' damping isn't calculated, but taken as 0.1 eV. The transitions between bands are smeared by 0.1 eV, and their lifetimes, which would smooth peaks and dips, are left out.", "A reflectance is a flat surface's at normal incidence, and the colour is that of its mirror reflection in daylight. They and ε are means over polarisations. The film is free-standing and has that mean ε, and the sunlight is AM1.5G. The sphere is far smaller than the wavelength, and a value for a range is a mean over photon energy.", "The lowest plasmon is taken as the first energy at which ε₁ rises through zero with an ε₂ under 2, or under 5 if that zero is sharp. The strongest peak of energy loss can lie far higher. Over 8 eV ε₁ often grazes zero, so the plasmon can be many eV wide, and another zero could have counted. Its energy hasn't been tested against measurement."], "values": {"unscreened_plasma_energy_of_free_electrons_eV": 5.36, "least_unscreened_plasma_energy_over_polarisations_eV": 3.85, "polarisation_of_plasmon_and_onset": "across c", "lowest_plasmon_eV": 12.43, "interband_onset_eV": null, "reflectance_percent": {"450 nm": 54, "550 nm": 54, "633 nm": 65, "650 nm": 66}, "permittivity_at_633_nm": {"ε1": -10, "ε2": 13}, "interband_ε2": {"0.5 eV": 77, "0.75 eV": 36, "1 eV": 25, "1.25 eV": 22, "1.5 eV": 27, "2 eV": 12, "3 eV": 10, "5 eV": 6.7}, "plasmonic_quality_−ε1/ε2_at_633_nm": 0.77, "colour_CIELAB": {"L*": 80, "a*": 7, "b*": 3, "C*": 7}, "sunlight_absorbed_by_an_opaque_piece_percent": 34, "daylight_through_a_10_nm_film_percent": 33, "width_of_hyperbolic_range_eV": 0.0, "absorption_of_a_small_sphere_in_water_um2_per_um3": {"400 to 700 nm": 20, "700 to 1350 nm": 5.1}, "mean_interband_ε2_from_800_to_2500_nm": 33}, "structure": {"cell": {"a": 4.307, "c": 10.542}, "sites": [["Sr", "2g", 0, 0.5, 0.2441], ["Ni", "1a", 0, 0, 0], ["Zn", "1b", 0.5, 0.5, 0], ["Zn", "2g", 0, 0.5, 0.6369], ["Ga", "1c", 0.5, 0.5, 0.5], ["Ga", "1d", 0, 0, 0.5], ["Ga", "2g", 0, 0.5, 0.884]], "relaxed_in": "r²SCAN", "starting_structure": "a calculated one from the Alexandria database"}, "ground_state": {"method": "r²SCAN", "program": "dft", "energy_above_hull_meV_per_atom": 73, "magnetic_order": "none"}, "notes_on_the_results": {"notes": ["The free electrons' plasma energy is 5.36 eV (6.0 across c and 3.8 along c). The plasmon is given for light polarised across c, where the crystal conducts best. With the transitions between bands, the lowest plasmon lies at 12.43 eV, where that polarisation's ε₁ rises through zero and ε₂, with the free electrons' part, is 0.49.", "For light polarised across c, the ε₂ of the transitions between bands is already over 1 at 0.3 eV, the lowest energy that is looked at, so no onset is given. A clear window, in which it stays under 1 just above the plasmon, is looked for only where the plasmon lies under 5 eV.", "At 633 nm, by axis, ε is −14 + 13i across c and −3.2 + 13i along c. Depending on the polarisation, it reflects 72% across c and 52% along c, a contrast of 20 points.", "The absorption of a small sphere of it in water has no strong, clear peak between 0.5 and 5 eV, but rises to 82 μm² per μm³ by 5 eV. The sphere's plasmon needs ε₁ near −3.5 and a small ε₂.", "From 3.51 eV to 3.96 eV, ε₁ is negative for one polarisation and positive for another, and that is the widest of several such stretches. But to count as hyperbolic it has to be larger in size than ε₂ in both, and no such range is 0.05 eV wide. Within that stretch it comes nearest at 3.80 eV, where ε is −2.5 + 8.5i across c and 1.0 + 10i along c."]}, "run_times": {"this_property": ["r²SCAN single point with independent-particle optics (10 atoms, 294 k-points, 147-point k-mesh for the optics, 138 bands, k·p interpolation between the k-points): 74 s on 4 vCPUs (AMD EPYC)."]}}